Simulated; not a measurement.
{"formula": "ZrTi2InB", "space_group": "P4/mmm", "property": "plasma frequency and Fermi velocity", "method": {"name": "r²SCAN", "program": "The DFT code and BoltzTraP2 26.3.1", "known_error": "In our tests on 28 metals, its plasma frequencies missed the measured ones by 13% in the median and were mostly too high, most of all in the magnets Fe and FeSn, at 1.7 and 2.6 times the measured."}, "notes": ["The sums over the Fermi surface are at 300 K, without spin–orbit coupling, averaged over magnetic domains. The plasma frequency is Drude's, unscreened. All electrons are taken to have one mean free path λ, which isn't calculated. Correlations that make electrons heavier are left out.", "These are the figures of the magnetic order that is given, and can change much with that order."], "caution": "Some of these results are doubtful; see the notes after them.", "structure": {"cell": {"a": 4.368, "c": 4.601}, "sites": [["Zr", "1a", 0, 0, 0], ["Ti", "2e", 0, 0.5, 0.5], ["In", "1c", 0.5, 0.5, 0], ["B", "1b", 0, 0, 0.5]], "relaxed_in": "r²SCAN", "starting_structure": "a calculated one from the Alexandria database"}, "values": {"plasma_frequency_eV": 1.22, "rms_fermi_velocity_1e5_m_per_s": 2.18, "resistivity_times_mean_free_path_1e-16_ohm_m2": 78.0, "lowest_plasma_frequency_eV": 1.21, "highest_plasma_frequency_eV": 1.22, "resistivity_times_mean_free_path_along_best_axis_1e-16_ohm_m2": 77.6, "resistivity_times_mean_free_path_along_worst_axis_1e-16_ohm_m2": 79.0}, "ground_state": {"method": "r²SCAN", "program": "dft", "energy_above_hull_meV_per_atom": 73, "magnetic_order": "antiferromagnetic"}, "notes_on_the_results": {"notes": ["The plasma frequency is 1.22 eV in the ab plane and 1.21 along c, with a root mean square of 1.22. On their own k-mesh, these sums have 0.21 states per eV and atom at the Fermi level.", "The resistivity times λ is 77.6 × 10⁻¹⁶ Ω m² in the ab plane and 79.0 along c, with a harmonic mean of 78.0.", "A check of the slopes at some points suggests that the interpolation makes the plasma frequency about 3% too low.", "In this method it has few carriers, whose number rests on a slight overlap of the bands, so these figures are only rough.", "The remaining notes are on the crystal's structure and ground state.", "Only some starts reach its moments, and DFT often gives such a metal moments that the real one lacks, so this one's may not be real.", "In its magnetic order, a distortion strains the crystal by up to 0.3%, which is averaged out in the structure that is given."]}, "run_times": {"this_property": ["r²SCAN single point with band energies, 24 runs (10 atoms, 8×8×8 k-mesh, spin-polarised): from 17 s (bands at 77 k-points) to 59 s (bands at 1,001 k-points) on 16 vCPUs, summing to 16 min.", "BoltzTraP2, band interpolation and Boltzmann transport, 4 runs (10 atoms, 10 bands): from 5 s (77 irreducible k-points) to 12 s (1,269 irreducible k-points) on 4 vCPUs (AMD EPYC), summing to 30 s.", "BoltzTraP2, band interpolation and Boltzmann transport, 2 runs (10 atoms, 10 bands): 45 s (3,736 irreducible k-points) and 6.2 min (10,016 irreducible k-points) on 32 vCPUs (AMD EPYC).", "Together these used 8.1 vCPU-hours."]}}